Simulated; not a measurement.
{"formula": "GaAlN2", "space_group": "Pmc2_1", "property": "refractive index and optical absorption", "method": {"name": "r²SCAN by independent particles, moved to HSE06's gap, without excitons, local fields, phonons or spin–orbit coupling", "program": "dft", "known_error": "In our tests on 54 crystals with direct gaps over 1.2 eV, it missed the refractive index measured below the gap by 3% on average, while Abbe numbers were about a quarter too high, and absorption near the edge was often only half the measured."}, "notes": ["The remaining notes are on the crystal's structure and ground state.", "The gap in r²SCAN is typically 20 to 30% too narrow, by our tests."], "values": {"refractive_index_at_long_wavelengths": 2.1, "electronic_permittivity": 4.43, "refractive_index_at_589_nm": 2.15, "refractive_index_at_589_nm_by_polarisation": {"along a": 2.14, "along b": 2.14, "along c": 2.17}, "birefringence_at_long_wavelengths": 0.031, "birefringence_at_589_nm": 0.034, "abbe_number": 35, "onset_of_direct_absorption_at_1_per_μm_eV": 4.4, "onset_above_band_gap_eV": 0.02, "onset_of_direct_absorption_at_10_per_μm_eV": 5.25, "direct_absorption_at_589_nm_per_μm": 0, "efficiency_of_an_ideal_solar_cell_0.5_μm_thick_by_direct_absorption_percent": 0.0}, "measured": ["Measured on Al0.5Ga0.5N (alloy, P63mc): electronic permittivity 4.4 (film, in the basal plane, infrared ellipsometry)."], "structure": {"cell": {"a": 3.145, "b": 5.438, "c": 5.093}, "sites": [["Ga", "2a", 0, 0.1683, 0], ["Al", "2b", 0.5, 0.3342, 0.4995], ["N", "2a", 0, 0.1734, 0.385], ["N", "2b", 0.5, 0.3404, 0.8712]], "relaxed_in": "r²SCAN", "starting_structure": "an ordered model of a disordered alloy, made by putting other elements into a structure from the Materials Project or the Crystallography Open Database and relaxing it with the learned potential PET-OMat"}, "ground_state": {"method": "r²SCAN", "program": "dft", "energy_above_hull_meV_per_atom": 3, "magnetic_order": "none"}, "notes_on_the_results": {"notes": ["Every transition is moved up by 0.81 eV, which makes the least direct gap 4.38 eV, as in HSE06. That is also its band gap.", "The transition across r²SCAN's least direct gap, at Γ, is allowed: its Kane energy 2|p|²/m is 8.27 eV, as a mean over polarisations (12 along a, 0.00 along b and 13 along c). That is summed over the 2 transitions within about 0.03 eV of the lowest. Another strong transition lies only 0.06 eV higher, and isn't counted.", "The polarisations' onsets lie close together: their spread, from where one reaches 1 per μm to where all do, is 0.07 eV.", "Up to 11 eV, the mean ε₂, smoothed, has a peak of 7.5 at 9.0 eV.", "The onsets share the error of HSE06's gap. In our tests on crystals other than halides to which it gave 4 to 6 eV, HSE06 missed 14 measured band gaps by 0.4 eV on average, nearly always too narrow, and 28 edges of absorption by as much, either way."]}, "run_times": {"this_property": ["HSE06 single point with band energies (8 atoms, 72 k-points, bands at 1 k-point): 7 s on 16 vCPUs (AMD EPYC).", "r²SCAN single point with independent-particle optics, 2 runs (8 atoms, 180 k-points): 4 s (1 k-point for the optics, 14 empty bands) and 63 s (22 empty bands) on 4 vCPUs (AMD EPYC).", "Together these used 6.3 vCPU-minutes."]}}